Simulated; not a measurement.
{"formula": "Cs2La2HfS6", "space_group": "C2/m", "property": "effective masses", "method": {"name": "r²SCAN+rVV10 without spin–orbit coupling or phonons, as the bare bands' conductivity masses, averaged over each edge's carriers at 300 K", "program": "The DFT code and BoltzTraP2 26.3.1", "known_error": "In our tests against HSE06 with spin–orbit coupling, r²SCAN's mean masses were 8% off for the electrons of 12 semiconductors and 13% off for the holes of nine, which were mostly too light."}, "notes": ["A carrier's mass is the harmonic mean over directions.", "The distance to the next band is the least at one k-point, among the states within 0.1 eV of the edge.", "Coordinates of k are in the reciprocal axes of the conventional cell.", "The remaining notes are on the crystal's structure and ground state.", "The gap in r²SCAN+rVV10 is typically 20 to 30% too narrow, by our tests."], "structure": {"cell": {"a": 7.138, "b": 12.196, "c": 8.476, "beta": 106.74}, "sites": [["Cs", "4g", 0, 0.172, 0], ["La", "4h", 0, 0.334, 0.5], ["Hf", "2c", 0, 0, 0.5], ["S", "4i", 0.2361, 0, 0.3207], ["S", "8j", 0.2127, 0.151, 0.6798]], "relaxed_in": "r²SCAN+rVV10", "starting_structure": "a calculated one from the Alexandria database"}, "values": {"electron_mass_mₑ": 0.83, "electron_masses_by_direction_mₑ": {"along b": 0.51, "at 4° from [101]": 0.8, "at 7° from [10−1]": 2.5}, "electron_density_of_states_mass_mₑ": 0.92, "effective_density_of_conduction_states_at_300_K_per_cm3": 2.2e+19, "conduction_bottom_at": "zone-boundary point k = (0, 1, 0)", "distance_to_the_next_conduction_band_eV": 0.25, "hole_mass_mₑ": 2.3, "hole_masses_by_direction_mₑ": {"along b": 1.6, "at 6° from a": 1.7, "at 6° from the normal to the ab plane": 11}, "hole_density_of_states_mass_mₑ": 4.6, "effective_density_of_valence_states_at_300_K_per_cm3": 2.5e+20, "valence_top_at": "Γ", "distance_to_the_next_valence_band_eV": 0.0}, "ground_state": {"method": "r²SCAN+rVV10", "program": "dft", "energy_above_hull_meV_per_atom": 48, "magnetic_order": "none"}, "run_times": {"this_property": ["r²SCAN+rVV10 single point with band energies, 5 runs (11 atoms, 24 k-points): from 7 s (bands at 55 k-points) to 34 s (bands at 298 k-points) on 16 vCPUs, summing to 1.8 min.", "r²SCAN+rVV10 single point with band energies (11 atoms, 24 k-points, bands at 12 k-points): 8 s on 4 vCPUs (AMD EPYC).", "BoltzTraP2, band interpolation and Boltzmann transport (11 atoms, 9 bands, 583 irreducible k-points): 37 s on 4 vCPUs (AMD EPYC).", "Together these used 31 vCPU-minutes."]}}